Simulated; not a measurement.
{"formula": "Ti3Ta3Ge4", "space_group": "Amm2", "property": "relaxed structure and formation energy", "method": {"name": "r²SCAN", "program": "dft", "known_error": "On alloys and other crystals with few anions or none in our tests, it missed measured formation enthalpies by 0.05 eV per atom and volumes by 1.5% on average. Its competing phases and elements may have used any of our builds. Put on one zero, their energies agreed within 0.13 meV per atom in nine of ten, but about one magnetic run in fifty ended in another state."}, "notes": ["A learned potential took the relaxation's first steps, and DFT finished it. No distortion of lower symmetry was looked for, except any that an order of spins or orbitals brings, so the crystal may be unstable against one.", "The values with spin–orbit coupling rest on a further run, with no atom moved. All the others leave it out.", "The hull is built from a list of measured and predicted phases of these elements, in the same method. Most of those were relaxed by a learned potential and then loosely by DFT, which in a few left the potential's cell as it was.", "In our tests the cohesive energies of 22 transition metals missed by 0.4 eV per atom on average, and a compound carries its elements' errors in proportion.", "The states at the Fermi level are averaged over about 0.1 eV.", "A label such as Ti1 counts that element's sites, in the structure's order.", "The formation energy is relative to ω-Ti (lower in r²SCAN than its usual form), bcc Ta and diamond Ge.", "Our list of phases has no other structure of this formula, so none was compared."], "values": {"formation_energy_eV_per_atom": -0.595, "energy_above_hull_meV_per_atom": 0, "cohesive_energy_eV_per_atom": 5.94, "band_gap_eV": 0.0, "states_at_fermi_level_per_eV_per_atom": 0.33, "unenhanced_sommerfeld_coefficient_mJ_per_K2_per_mol_of_atoms": 0.77, "density_g_per_cm3": 10.06, "volume_Å3_per_atom": 16.12, "magnetic_order": "none", "formation_energy_with_spin_orbit_eV_per_atom": -0.597, "band_gap_with_spin_orbit_eV": 0.0, "states_at_fermi_level_with_spin_orbit_per_eV_per_atom": 0.33, "dimensions_of_bonding": 3, "is_polar": true, "nearest_neighbours_Å": {"Ge–Ge": 2.5, "Ti–Ge": 2.57, "Ta–Ge": 2.62}, "neighbours": {"Ti1": "6 Ge (2 at 2.58 and 4 at 2.69 Å) and 5 Ta (4 at 3.08 and 1 at 3.28 Å)", "Ti2": "6 Ge (2 at 2.57, 2 at 2.68 and 2 at 2.71 Å), 6 Ta (2 at 3.07, 2 at 3.08 and 2 at 3.56 Å) and 5 Ti at 3.25 to 3.57 Å", "Ta1": "6 Ge (2 at 2.62 and 4 at 2.74 Å), 4 Ta at 3.04 Å and 5 Ti (1 at 3.28 and 4 at 3.56 Å) [2 more Ta at 3.50 Å]", "Ta2": "4 Ge at 2.64 to 2.67 Å, 4 Ta (2 at 3.04 and 2 at 3.50 Å) and 6 Ti (2 at 3.07 and 4 at 3.08 Å)", "Ge1": "1 Ge at 2.50 Å, 6 Ti (2 at 2.58 and 4 at 2.71 Å) and 2 Ta at 2.65 Å", "Ge2 and Ge3": "1 Ge at 2.50 to 2.54 Å, 4 Ta at 2.62 to 2.74 Å and 4 Ti at 2.57 to 2.69 Å"}, "lowest_mixture_of_other_formulas": [{"formula": "Ti2TaGe2", "space_group": "P4/mbm", "share_of_atoms": 0.583, "formation_energy_eV_per_atom": -0.647, "structure_is_from": "OQMD"}, {"formula": "Ta5Ge3", "space_group": "I4/mcm", "share_of_atoms": 0.267, "formation_energy_eV_per_atom": -0.418, "structure_is_from": "our own calculations"}, {"formula": "Ti4TaGe4", "space_group": "P4_12_12", "share_of_atoms": 0.15, "formation_energy_eV_per_atom": -0.692, "structure_is_by_analogy": true}], "energy_above_that_mixture_meV_per_atom": -2}, "structure": {"cell": {"a": 3.498, "b": 9.564, "c": 9.636}, "sites": [["Ti", "2a", 0, 0, 0], ["Ti", "4d", 0, 0.1698, 0.3303], ["Ta", "2a", 0, 0, 0.6594], ["Ta", "4e", 0.5, 0.2484, 0.5818], ["Ge", "2b", 0.5, 0, 0.1973], ["Ge", "2b", 0.5, 0, 0.4569], ["Ge", "4e", 0.5, 0.1328, 0.8342]], "relaxed_in": "r²SCAN", "before_relaxation": {"source": "a calculated one from the Alexandria database", "space_group": "Amm2", "cell": {"a": 3.503, "b": 9.633, "c": 9.711}, "sites": [["Ti", "2a", 0, 0, 0], ["Ti", "4d", 0, 0.1692, 0.3308], ["Ta", "2a", 0, 0, 0.6604], ["Ta", "4e", 0.5, 0.2482, 0.5824], ["Ge", "2b", 0.5, 0, 0.1971], ["Ge", "2b", 0.5, 0, 0.4576], ["Ge", "4e", 0.5, 0.1335, 0.8348]]}}, "notes_on_the_results": {"notes": ["The relaxed crystal is itself among the listed phases, one from Alexandria.", "No lower state came from starting with parallel spins."]}, "run_times": {"relaxation_and_ground_state": ["The learned potential PET-MAD, first guess at the structure, which DFT may not use (10 atoms): 11 s on 4 vCPUs (Intel Xeon).", "r²SCAN single point, 5 runs (10 atoms): from 10 s (192 k-points, light settings) to 23 s (576 k-points) on 4 vCPUs (AMD EPYC), summing to 85 s.", "r²SCAN relaxation (10 atoms, 224 k-points, 5 steps): 13 s on 16 vCPUs (AMD EPYC).", "r²SCAN single point with band energies (10 atoms, 256 k-points, bands at 233 k-points): 15 s on 16 vCPUs (AMD EPYC).", "r²SCAN single point with density of states (10 atoms, 108 k-points, 864-point k-mesh for the density of states): 12 s on 16 vCPUs (AMD EPYC).", "r²SCAN+SOC single point with density of states (10 atoms, 108 k-points, 864-point k-mesh for the density of states): 29 s on 16 vCPUs (AMD EPYC).", "Together these used 25 vCPU-minutes."]}}